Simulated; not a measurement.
{"formula": "Na2LiBr3", "space_group": "Immm", "property": "electric field gradients and quadrupole couplings", "method": {"name": "r²SCAN+rVV10", "program": "dft", "known_error": "In our tests on 74 crystals, 83 quadrupole couplings of various elements lay typically 10% from the measured ones, and within 25% four times in five, though small ones can be far off."}, "notes": ["The gradients are for atoms at rest. Vzz is the tensor's principal value of largest size. A coupling is the size of eQVzz/h, for the isotope's tabulated quadrupole moment Q (Stone, IAEA, INDC(NDS)-0833, 2021). A site's number counts its element's sites in the structure's order.", "The remaining notes are on the crystal's structure and ground state.", "The gap of a halide in r²SCAN+rVV10 is typically 25 to 35% too narrow, by our tests."], "caution": "Some of these results are doubtful; see the notes after them.", "structure": {"cell": {"a": 4.044, "b": 5.795, "c": 12.223}, "sites": [["Na", "4i", 0, 0, 0.3313], ["Li", "2a", 0, 0, 0], ["Br", "2d", 0.5, 0, 0.5], ["Br", "4j", 0.5, 0, 0.1559]], "relaxed_in": "r²SCAN+rVV10", "starting_structure": "a calculated one from the Alexandria database"}, "values": {"sites": {"Na": {"Vzz_1e21_V_per_m2": 0.075, "asymmetry": 0.2, "isotope": "23Na", "quadrupole_coupling_size_MHz": 0.189, "highest_NQR_line_MHz": 0.095}, "Li": {"Vzz_1e21_V_per_m2": 0.023, "asymmetry": 0.85, "isotope": "7Li", "quadrupole_coupling_size_MHz": 0.022, "highest_NQR_line_MHz": 0.012}, "Br1": {"Vzz_1e21_V_per_m2": -3.05, "asymmetry": 0.88, "Vzz_axis": "along a", "isotope": "79Br", "quadrupole_coupling_size_MHz": 22.8, "highest_NQR_line_MHz": 12.8}, "Br2": {"Vzz_1e21_V_per_m2": -1.85, "asymmetry": 0.78, "Vzz_axis": "along b (towards a neighbouring Na)", "isotope": "79Br", "quadrupole_coupling_size_MHz": 13.8, "highest_NQR_line_MHz": 7.6}}}, "ground_state": {"method": "r²SCAN+rVV10", "program": "dft", "energy_above_hull_meV_per_atom": 13, "magnetic_order": "none"}, "notes_on_the_results": {"notes": ["By Löwdin's projections, Br1's p orbital along the axis of Vzz holds 1.92 electrons, and the two across it 1.91 each on average; Br2's p orbital along the axis of Vzz holds 1.92 electrons, and the two across it 1.91 each on average. These counts move charge from anions to cations, so they compare only between sites with like neighbours, and to about 0.03 electron. In our tests an imbalance of under 0.2 electron followed the gradient poorly.", "Where the asymmetry is near 1, Vzz's sign and axis say little."]}, "run_times": {"this_property": ["r²SCAN+rVV10 single point with electric field gradients (6 atoms, 243 k-points): 12 s on 4 vCPUs (Intel Xeon).", "r²SCAN+rVV10 single point (6 atoms, 243 k-points): 15 s on 4 vCPUs (Intel Xeon).", "Together these used 1.8 vCPU-minutes."]}}